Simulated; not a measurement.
{"formula": "Ce2Pt2Cd", "space_group": "P4/mbm", "property": "electric field gradients and quadrupole couplings", "method": {"name": "r²SCAN", "program": "dft", "known_error": "These runs use the DFT code's usual PAW data, as the ground state did."}, "notes": ["The gradients are for atoms at rest. Vzz is the tensor's principal value of largest size.", "Spin–orbit coupling is left out, which can move the gradients at and beside Ce and Pt. In our tests it moved some heavy elements' by next to nothing, and Bi's in Bi₂Se₃ by over half.", "We haven't compared a gradient at Pt with measurement, so the known error doesn't cover it.", "The gradients are those of the magnetic state, whose order, uneven filling of the orbitals or slight distortion can give a site a gradient or an asymmetry that the structure's symmetry forbids. Where it makes a site's atoms differ, the largest is given.", "The remaining notes are on the crystal's structure and ground state.", "r²SCAN leaves the 4f electron of trivalent Ce at the Fermi level, which can make an insulator a metal. A partly filled 4f shell has several states in r²SCAN, and a calculation can end in one that is up to 0.1 eV per atom above the lowest.", "r²SCAN can give a metal moments that are too large, or that the real one lacks, and can choose the wrong order."], "caution": "Some of these results are doubtful; see the notes after them.", "structure": {"cell": {"a": 7.837, "c": 3.839}, "sites": [["Ce", "4g", 0.1709, 0.6709, 0], ["Pt", "4h", 0.3678, 0.8678, 0.5], ["Cd", "2b", 0, 0, 0.5]], "relaxed_in": "r²SCAN", "starting_structure": "a calculated one from the Materials Project"}, "values": {"sites": {"Ce": {"Vzz_1e21_V_per_m2": null}, "Pt": {"Vzz_1e21_V_per_m2": 24.1, "asymmetry": 0.58, "Vzz_axis": "along c"}, "Cd": {"Vzz_1e21_V_per_m2": 5.94, "asymmetry": 0.34}}}, "ground_state": {"method": "r²SCAN", "program": "dft", "energy_above_hull_meV_per_atom": 0, "magnetic_order": "antiferromagnetic", "kind_of_order_is_decided_in_this_method": false}, "notes_on_the_results": {"notes": ["In 10²¹ V/m², Vzz comes out as +4.09 (asymmetry 0.75) at Ce. That isn't given as a value, since the f shell may be partly filled, and this calculation can't be relied on for which of its orbitals are filled.", "By Löwdin's projections in the DFT code, Pt's d orbitals hold 9.02 electrons, and dxy + dx²−y² − (dxz + dyz)/2 − dz² is +0.02, with z along the axis of Vzz. These counts move charge from anions to cations, so they compare only between sites with like neighbours, and to about 0.03 electron. A positive imbalance makes Vzz more positive, but uneven p orbitals, which aren't counted, often outweigh it.", "The gradient at Pt is what is left of large parts that cancel.", "At Cd, a coarser mesh of k-points may change the gradient by up to a quarter, or by 0.04 × 10²¹ V/m² where it is small.", "The remaining notes are on the crystal's structure and ground state.", "The magnetic order is undecided, since the lowest states are too close to rank with confidence.", "In its magnetic order, a distortion shifts atoms by up to 0.01 Å, which is averaged out in the structure that is given."]}, "run_times": {"this_property": ["r²SCAN single point with electric field gradients (20 atoms, 392 k-points, spin-polarised): 14 min on 16 vCPUs (Intel Xeon).", "r²SCAN single point with electric field gradients on a coarser k-mesh as a check (20 atoms, 200 k-points, spin-polarised): 6.7 min on 16 vCPUs (Intel Xeon).", "r²SCAN single point (20 atoms, 200 k-points, spin-polarised): 3.7 min on 16 vCPUs (AMD EPYC).", "Together these used 6.4 vCPU-hours."]}}